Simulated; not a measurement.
{"series": "Knocking atoms off a rearranged form of amorphous SiO₂ with F, along the normal", "what_changes": "the kicked atoms", "about": "These values are gathered from the members' own records, and the series may have further members that aren't given here. A pair of members is compared in the methods that have both. The methods disagree on it if two put it in opposite orders, each by more than any stated margin, and it's otherwise too close to tell if one is within that margin. Signs are counted likewise. A percentage is null where the mean size is within the margin. Agreement between methods doesn't show that they're right.", "quantities": [{"quantity": "the least kick that takes it off, in eV", "methods_and_checks": ["Molecular dynamics in r²SCAN in VASP, on few k-points, with each threshold found to within 3%. Where surfaces are compared, each has one site, chosen for its few bonds to the host, and beside a foreign atom if any is. It needn't be the easiest site. A group's atoms all get the same velocity, and the threshold for a recoil of just one of them could be quite different. A sample was searched again in other functionals. Three thresholds in r²SCAN were checked against electron-beam damage. A threshold's largest part is the energy to free an atom, which was checked by 24 elements' cohesive energies, without zero-point or spin–orbit terms. In r²SCAN those are a mean of 0.36 eV (6%) off, and the differences between elements 0.51 eV (25%), of which 94% have the right sign. The three thresholds meet the marks that were set beforehand, and those differences miss theirs, of 20%. Neither check has a surface of this sort, so it's unchecked."], "members": [{"member": "F from atom 94, with 1 bond to Si", "r²SCAN": 8.57}, {"member": "O from atom 90, with 2 bonds to Si", "r²SCAN": 10.9}, {"member": "Si from atom 64, with 4 bonds to O", "note": "It probably has to squeeze past another atom. Its own record lists doubts.", "r²SCAN": 31.5}, {"member": "Si from atom 89, with 4 bonds to F and O", "note": "The search was stopped unfinished, for want of computing time. A kick of 29.57 eV took the Si off, as SiO. One of 20.87 eV didn't. It probably has to squeeze past another atom."}, {"member": "SiF from atom 80, with 3 bonds to O", "note": "SiFO leaves.", "r²SCAN": 22.5}]}, {"quantity": "the frozen removal energy, in eV", "methods_and_checks": ["In VASP, on few k-points. The energy to take the kicked atoms far away with every atom frozen, theirs and the slab's, as single points on the r²SCAN structure. The slab and the free atoms are each neutral, and each the lowest that a few starting spins led to. The other methods start from r²SCAN's electronic states, and only rVV10 has long-range dispersion. Nothing relaxes, so it's more than a desorption energy. It can't be measured."], "members": [{"member": "F from atom 94, with 1 bond to Si", "r²SCAN": 7.08, "r²SCAN+rVV10": 7.12, "PBEsol": 7.4, "RPBE": 6.75, "HSE06": 6.95}, {"member": "O from atom 90, with 2 bonds to Si", "r²SCAN": 9.45, "r²SCAN+rVV10": 9.51, "PBEsol": 9.62, "RPBE": 8.69, "HSE06": 9.22}, {"member": "Si from atom 64, with 4 bonds to O", "note": "Its own record lists doubts.", "r²SCAN": 21.68, "r²SCAN+rVV10": 21.83, "PBEsol": 21.94, "RPBE": 20.13, "HSE06": 21.57}, {"member": "Si from atom 89, with 4 bonds to F and O", "r²SCAN": 22.13, "r²SCAN+rVV10": 22.25, "PBEsol": 22.43, "RPBE": 20.58, "HSE06": 21.98}, {"member": "SiF from atom 80, with 3 bonds to O", "r²SCAN": 16.31, "r²SCAN+rVV10": 16.44, "PBEsol": 16.34, "RPBE": 14.89, "HSE06": 16.18}], "agreement": {"margin": 0.1, "all methods": {"on_each_member's_sign": {"agree": 5, "disagree": 0}, "on_each_pair's_order": {"agree": 10, "disagree": 0}}, "r²SCAN+rVV10 against r²SCAN": {"on_each_member's_sign": {"agree": 5, "disagree": 0}, "on_each_pair's_order": {"agree": 10, "disagree": 0}, "mean_difference": 0.1, "mean_absolute_difference_as_percent_of_the_mean_size": 0.7, "mean_absolute_difference_in_changes_between_members_as_percent_of_their_mean_size": 0.7}, "PBEsol against r²SCAN": {"on_each_member's_sign": {"agree": 5, "disagree": 0}, "on_each_pair's_order": {"agree": 10, "disagree": 0}, "mean_difference": 0.216, "mean_absolute_difference_as_percent_of_the_mean_size": 1.4, "mean_absolute_difference_in_changes_between_members_as_percent_of_their_mean_size": 1.7}, "RPBE against r²SCAN": {"on_each_member's_sign": {"agree": 5, "disagree": 0}, "on_each_pair's_order": {"agree": 10, "disagree": 0}, "mean_difference": -1.12, "mean_absolute_difference_as_percent_of_the_mean_size": 7.3, "mean_absolute_difference_in_changes_between_members_as_percent_of_their_mean_size": 7.6}, "HSE06 against r²SCAN": {"on_each_member's_sign": {"agree": 5, "disagree": 0}, "on_each_pair's_order": {"agree": 10, "disagree": 0}, "mean_difference": -0.15, "mean_absolute_difference_as_percent_of_the_mean_size": 1.0, "mean_absolute_difference_in_changes_between_members_as_percent_of_their_mean_size": 0.6}}}]}